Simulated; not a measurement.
{"formula": "NiSnS", "space_group": "P2_13", "property": "relaxed structure and formation energy", "method": {"name": "r²SCAN", "program": "dft", "known_error": "On compounds other than oxides and halides in our tests, it missed measured formation enthalpies by 0.06 eV per atom and volumes by 1.6% on average. Its competing phases and elements may have used any of our builds. Put on one zero, their energies agreed within 0.13 meV per atom in nine of ten, but about one magnetic run in fifty ended in another state."}, "notes": ["A learned potential took the relaxation's first steps, and DFT finished it. No distortion of lower symmetry was looked for, except any that an order of spins or orbitals brings, so the crystal may be unstable against one.", "The values with spin–orbit coupling rest on a further run, with no atom moved. All the others leave it out.", "The hull is built from a list of measured and predicted phases of these elements, in the same method. Most of those were relaxed by a learned potential and then loosely by DFT, which in a few left the potential's cell as it was.", "In our tests the cohesive energies of 22 transition metals missed by 0.4 eV per atom on average, and a compound carries its elements' errors in proportion.", "Our list of phases has no other structure of this formula, so none was compared."], "caution": "Some of these results are doubtful; see the notes after them.", "structure": {"cell": {"a": 5.884}, "sites": [["Ni", "4a", 0.022, 0.022, 0.022], ["Sn", "4a", 0.375, 0.375, 0.375], ["S", "4a", 0.6267, 0.6267, 0.6267]], "relaxed_in": "r²SCAN", "before_relaxation": {"source": "a calculated one, made by putting other elements into a structure from the Materials Project or the Crystallography Open Database and relaxing it with the learned potential PET-OMat", "space_group": "P2_13", "cell": {"a": 5.906}, "sites": [["Ni", "4a", 0.0252, 0.0252, 0.0252], ["Sn", "4a", 0.3717, 0.3717, 0.3717], ["S", "4a", 0.6257, 0.6257, 0.6257]]}}, "values": {"formation_energy_eV_per_atom": -0.421, "energy_above_hull_meV_per_atom": 0, "cohesive_energy_eV_per_atom": 4.04, "band_gap_eV": 0.0, "states_at_fermi_level_per_eV_per_atom": 0.1, "unenhanced_sommerfeld_coefficient_mJ_per_K2_per_mol_of_atoms": 0.24, "density_g_per_cm3": 6.83, "volume_Å3_per_atom": 16.98, "magnetic_order": "none", "formation_energy_with_spin_orbit_eV_per_atom": -0.418, "band_gap_with_spin_orbit_eV": 0.0, "states_at_fermi_level_with_spin_orbit_per_eV_per_atom": 0.1, "dimensions_of_bonding": 3, "is_polar": false, "nearest_neighbours_Å": {"Ni–S": 2.33, "Ni–Sn": 2.56}, "neighbours": {"Ni": "3 S at 2.33 Å and 3 Sn at 2.56 Å", "Sn": "3 Ni at 2.56 Å and 7 S (1 at 2.56, 3 at 3.28 and 3 at 3.29 Å)", "S": "3 Ni at 2.33 Å and 7 Sn (1 at 2.56, 3 at 3.28 and 3 at 3.29 Å)"}, "shortest_distances_of_other_pairs_Å": {"Sn–Sn": 3.6, "Ni–Ni": 3.99}, "lowest_mixture_of_other_formulas": [{"formula": "Ni3Sn2S2", "space_group": "R-3m", "share_of_atoms": 0.778, "formation_energy_eV_per_atom": -0.386, "structure_is_from": "the Materials Project"}, {"formula": "SnS", "space_group": "Pnma", "share_of_atoms": 0.222, "formation_energy_eV_per_atom": -0.488, "structure_is_from": "the Materials Project"}], "energy_above_that_mixture_meV_per_atom": -12}, "notes_on_the_results": {"notes": ["The states at the Fermi level are averaged over about 0.1 eV. Its bands overlap so little that this average may be what gives it most of them, so they and the Sommerfeld coefficient are only rough.", "Through its 3 S, Ni shares a face with 1 Sn, edges with 6 Sn, and corners with 6 Ni (Ni–S–Ni 118°) and 6 Sn. Through its 7 S, Sn shares faces with 1 Ni and 6 Sn, edges with 6 Ni and 6 Sn, and corners with 6 Ni and 12 Sn.", "The formation energy is relative to ferromagnetic fcc Ni, grey Sn and orthorhombic S₈.", "The relaxed crystal is itself among the listed phases, one built by analogy with a form of PtSnS.", "No lower state came from starting with parallel spins.", "Any gap is under 0.05 eV, as the valence and conduction bands touch or nearly do.", "With spin–orbit coupling any gap is at most 0.02 eV.", "Its bands, in r²SCAN, touch or overlap only slightly, and that functional can close a real gap."]}, "run_times": {"relaxation_and_ground_state": ["r²SCAN single point, 6 runs (12 atoms): from 17 s to 23 s (both of those: 250 k-points, spin-polarised, light settings) on 4 vCPUs (Intel Xeon), summing to 1.9 min.", "r²SCAN relaxation (12 atoms, 5×5×5 k-mesh, 6 steps): 14 s on 4 vCPUs (Intel Xeon 6975P-C).", "r²SCAN single point with band energies, 5 runs (12 atoms, 250 k-points): from 17 s (bands at 14 k-points) to 1.9 min (bands at 230 k-points) on 4 vCPUs, summing to 4.7 min.", "r²SCAN single point with density of states (12 atoms, 5×5×5 k-mesh, 10×10×10 k-mesh for the density of states): 22 s on 4 vCPUs (Intel Xeon 6975P-C).", "r²SCAN+SOC single point with density of states (12 atoms, 5×5×5 k-mesh, 10×10×10 k-mesh for the density of states): 4.6 min on 4 vCPUs (AMD EPYC 9R45).", "r²SCAN+SOC single point with band energies (12 atoms, 5×5×5 k-mesh, bands at 12 k-points): 36 s on 4 vCPUs (Intel Xeon 6975P-C).", "Together these used 50 vCPU-minutes."]}}